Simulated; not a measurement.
{"formula": "Cu2Al2TeS3", "space_group": "C2", "property": "point defect", "of": {"defect": "Cu vacancy"}, "method": {"name": "r²SCAN supercell at one k-point, searched from several starting structures in PBEsol, corrected for its size, and set against HSE06's band edges", "program": "VASP 6.6.1, with our DFT code for the band edges and the permittivity, and pydefect 0.10.1 for the correction"}, "notes": ["Charges from +1 to −1 were calculated, in a supercell of 48 atoms whose images lie 10.2 Å apart. There, at one mean-value k-point, away from Γ, VASP relaxed six defect structures with PBEsol, and then, with r²SCAN, the best at each charge that the defect held. A relaxation stops, often at its first step in the second functional, once it is predicted to gain under 4 meV more in the first or 8 meV in the second, and that gain is counted. One that runs out of steps may have up to 50 meV left. The size correction (after Kumagai and Oba) uses a static permittivity of 8.5 to 9.1 by axis.", "The remaining notes are on the crystal's structure and ground state.", "r²SCAN puts Cu's and Ag's filled d levels too high, so such a compound's gap is typically 0.6 to 1.1 eV too narrow, and can close."], "caution": "Some of these results are doubtful; see the notes after them.", "values": {"host_band_gap_eV": 2.38, "stable_charges": [0, -1], "transition_levels": [{"charges": "0/-1", "above_valence_band_eV": 0.11, "below_conduction_band_eV": 2.27, "kind": "shallow acceptor"}], "formation_energy_with_fermi_level_at_valence_band_top_eV": {"0": 1.05, "-1": 1.16}, "formation_energy_with_fermi_level_in_mid_gap_eV": -0.03, "growth_for_these_energies": {"favours_the_defect": "most", "chemical_potentials_from_elements_at_0_K_eV": {"Cu": -0.19}, "in_equilibrium_with": ["the phases into which the crystal would decompose, in its place", "elemental Te", "solid CuAlS₂ from the Materials Project", "solid CuAlTe₂ from the Materials Project", "solid CuAl₅S₈ from the Materials Project"]}, "opposite_growth": {"chemical_potentials_from_elements_at_0_K_eV": {"Cu": 0.0}, "in_equilibrium_with": ["the phases into which the crystal would decompose, in its place", "elemental Cu"], "adds_to_formation_energy_eV": 0.19}}, "structure": {"cell": {"a": 12.073, "b": 5.477, "c": 5.485, "beta": 116.09}, "sites": [["Cu", "4c", 0.1373, 0, 0.8612], ["Al", "4c", 0.1321, 0.5441, 0.4006], ["Te", "2a", 0, 0.2658, 0], ["S", "2b", 0, 0.7727, 0.5], ["S", "4c", 0.25, 0.2785, 0.7402]], "relaxed_in": "r²SCAN", "starting_structure": "a calculated one from the Open Quantum Materials Database"}, "ground_state": {"method": "r²SCAN", "program": "our DFT code", "energy_above_hull_meV_per_atom": 46, "magnetic_order": "none"}, "notes_on_the_results": {"notes": ["Aligned by the mean electrostatic potential, HSE06's valence-band top lies 0.73 eV below r²SCAN's, and its conduction-band bottom 0.03 eV above r²SCAN's, whose gap is 1.63 eV with the supercell's settings. These values leave out spin–orbit coupling, which hardly changes the ground state's gap. Unless it is said below, a deep level stays put while those edges move, so its depth changes by that edge's shift.", "The level (0/−1) is shallow: no deeper state of its hole was found by a search that began in PBEsol, and a hydrogen-like model with a calculated band mass of 0.64 free-electron masses binds it by roughly 0.11 eV.", "At a charge of −1, its 3 nearest S (at first 2.31 to 2.34 Å away) move about 0.05 Å outwards, and its nearest Te (at first 2.56 Å away) moves about 0.25 Å inwards.", "These energies put the crystal 46 meV per atom above its competing phases of other formulas, so it is taken as level with them, which narrows the chemical potentials' range or fixes them.", "With the Fermi level less than 1.22 eV below the conduction-band bottom its energy is below zero, so it would form until it had pushed the Fermi level back."], "on_the_method": {"known_error": "This sort of defect wasn't checked systematically, but donors' levels deeper than 0.1 eV were 0.4 eV from measured ones on average, and anion vacancies' 0.6 eV; formation energies were 0.5 eV off for Schottky and Frenkel pairs, nearly all in halides, and a like calculation of neutral oxygen vacancies was 0.8 eV off."}}, "run_times": {"this_property": ["Our DFT code, r²SCAN single point (8 atoms, 60 k-points): 9 s on 4 vCPUs (AMD EPYC).", "Our DFT code, HSE06 single point with band energies (8 atoms, 60 k-points, bands at 4 k-points): 75 s on 16 vCPUs (AMD EPYC).", "Our DFT code, r²SCAN single point with band energies (8 atoms, 128 k-points, bands at 4 k-points): 7 s on 4 vCPUs (AMD EPYC).", "Our DFT code, r²SCAN DFPT Γ-point phonons, permittivity and Born charges with their ground state (8 atoms, 96 k-points, further k-points of its own for the field's response): 49 s on 16 vCPUs (AMD EPYC).", "pydefect, finite-size charge corrections, 5 runs: 2 s each on 4 vCPUs (AMD EPYC), summing to 10 s.", "Its runs, timed or not, include those on the perfect crystal, and any on an element, but not those behind its hull of competing phases."]}}